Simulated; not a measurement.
{"material": "Al0.67Sc0.33N with Ca on 8.33% of the cation sites and Si on 8.33% of the cation sites, stress-free", "series": ["Wurtzites with 4 Ca on cation sites and 4 Si on cation sites, in a cell of 48 formula units, stress-free: the host changes", "Al0.67Sc0.33N with 4 X on cation sites and 4 Si on cation sites, in a cell of 48 formula units, stress-free: the element X changes", "Al0.67Sc0.33N with 4 Ca on cation sites and 4 X on cation sites, in a cell of 48 formula units, stress-free: the element X changes", "Al0.67Sc0.33N with n Ca on cation sites and n Si on cation sites, in a cell of 48 formula units, stress-free: the number n changes"], "method": "Plane-wave PAW DFT in our DFT code, with static nuclei, in a neutral periodic cell of 48 formula units, Al24Sc16Si4Ca4N48. Structures were searched with the learned potential PET-MAD, which also proposed the steps, and relaxed on r²SCAN+rVV10's forces at the k-point (¼, ¼, ¼). Values in r²SCAN, PBEsol and LDA are each relaxed again in that functional, on its own lattice, and HSE06's are single points on the r²SCAN+rVV10 structures. Energies, gaps and charges are taken on four k-points that include Γ, after a search for lower electronic states, which also tries spin in the main method, and in the others if the gap is narrow. A gap is between the last filled and the first empty level there, a defect's included. The smooth cutoff is centred at 570 eV, or 510 eV in HSE06. The cell's size and c/a are free, and it keeps its hexagonal or cubic shape. The cations are in one fixed quasi-random arrangement. Coordinations are Hoppe's effective ones, with their weighted bond lengths. The layered structure is the wurtzite's own cell, relaxed with each column's mean buckling held at zero, so it needn't be a minimum. Rock salt and zinc blende have a quasi-random arrangement of their own. Two cells' levels are lined up by the mean electrostatic potential at their N atoms. There is no vibrational, surface or interface energy.", "known_errors": ["The checks against measurements give mean differences, for r²SCAN+rVV10 unless another method is named. Our marks were set beforehand. A value's is in brackets, and changes between compositions or stresses have to be within 50% of their size, with 80% going the right way.", "The lattice constant a, against AlScN and GaScN films: 0.8% off on 13 values (mark 1%); the changes are 31% off; 9 of 9 go the right way. This met our marks.", "The ratio c/a, against AlScN, AlBN, GaScN and ZnMgO films: 0.9% off on 20 values (mark 1.5%); the changes are 33% off; 12 of 12 go the right way. This met our marks.", "The HSE06 gap, against AlScN, AlBN, AlYN and ZnMgO films: 12% off on 13 values (mark 10%); the changes are 39% off; 7 of 8 go the right way. This missed our marks.", "The dopant's share past which rock salt is lower than wurtzite, against where it first appears in films: 33% off on 4 values (mark 25%). This missed our marks. It's 49% against 35 to 40% in AlScN, 37% against 58% in ZnMgO, and 19% against 30% in AlCrN.", "Other dopants weren't checked, nor the effects of vacancies or strain.", "VASP's r²SCAN+rVV10 differs by 1% on 7 energies (of 339 meV per formula unit on average).", "In undoped crystals, on 33 energies (of 350 meV per formula unit on average), the differences from the RPA are 3% for r²SCAN+rVV10, 5% for r²SCAN, 9% for PBEsol, 6% for LDA and 4% for HSE06.", "A doped cell's stress-free phases are searched twice, the second time harder. So a lower form may remain.", "Another quasi-random arrangement of the dopants changed 36 energies between phases by 5% on average, and 27 meV per formula unit at most."], "energy_over_the_wurtzite_phase_meV_per_formula_unit": {"layered hexagonal (held flat)": {"r²SCAN+rVV10": 112.1, "r²SCAN": 121.2, "PBEsol": 75.9, "LDA": 67.7, "HSE06": 109.8, "methods_agree_on_the_sign": "yes"}, "rock salt": {"r²SCAN+rVV10": 174.0, "r²SCAN": 217.9, "PBEsol": 99.4, "LDA": 75.4, "HSE06": 190.5, "methods_agree_on_the_sign": "yes"}, "zinc blende": {"r²SCAN+rVV10": 88.6, "r²SCAN": 87.3, "PBEsol": 84.6, "LDA": 88.7, "HSE06": 91.3, "methods_agree_on_the_sign": "yes"}}, "lowest_of_these": {"r²SCAN+rVV10": "wurtzite", "r²SCAN": "wurtzite", "PBEsol": "wurtzite", "LDA": "wurtzite", "HSE06": "wurtzite"}, "changes": {"from": "AlN with Sc on 33.3% of the cation sites, stress-free", "the layered hexagonal (held flat) phase's energy over the wurtzite phase's, in meV per formula unit": {"r²SCAN+rVV10": 36.5, "r²SCAN": 34.9, "PBEsol": 35.2, "LDA": 36.7, "HSE06": 35.7, "methods_agree_on_the_sign": "yes"}, "the rock salt phase's energy over the wurtzite phase's, in meV per formula unit": {"r²SCAN+rVV10": 72.1, "r²SCAN": 70.5, "PBEsol": 73.0, "LDA": 72.1, "HSE06": 81.5, "methods_agree_on_the_sign": "yes"}, "the zinc blende phase's energy over the wurtzite phase's, in meV per formula unit": {"r²SCAN+rVV10": -15.0, "r²SCAN": -14.8, "PBEsol": -14.3, "LDA": -14.5, "HSE06": -15.6, "methods_agree_on_the_sign": "yes"}, "the wurtzite phase's gap, in eV": {"r²SCAN+rVV10": -1.16, "r²SCAN": -1.19, "PBEsol": -0.98, "LDA": -0.95, "HSE06": -1.13, "methods_agree_on_the_sign": "yes"}, "the wurtzite phase's last filled and first empty levels, in eV": {"HSE06": [0.86, -0.27]}}, "phases": {"wurtzite": {"search": "PET-MAD relaxed 51 starts, of which 51 kept this phase, and r²SCAN+rVV10 refined 2.", "r²SCAN+rVV10": {"a_A": 3.305, "c_A": 5.039, "c_over_a": 1.525, "mean_u": 0.3958, "least_and_most_buckling_of_a_column_A": [0.26, 0.69], "volume_per_cation_site_A3": 23.84, "by_element": {"Al": {"coordination": 3.9, "bond_A": 1.908, "bader_charge_e": 2.49}, "Sc": {"coordination": 3.9, "bond_A": 2.079, "bader_charge_e": 1.88}, "Si": {"coordination": 3.8, "bond_A": 1.788, "bader_charge_e": 3.1}, "Ca": {"coordination": 4.0, "bond_A": 2.257, "bader_charge_e": 1.42}, "N": {"coordination": 3.5, "bond_A": 1.937, "bader_charge_e": -2.25}}}, "r²SCAN": {"a_A": 3.308, "c_A": 5.059}, "PBEsol": {"a_A": 3.31, "c_A": 5.016}, "LDA": {"a_A": 3.289, "c_A": 4.943}, "gap_eV": {"r²SCAN+rVV10": 2.54, "r²SCAN": 2.56, "PBEsol": 2.21, "LDA": 2.19, "HSE06": 3.45}}, "layered hexagonal (held flat)": {"r²SCAN+rVV10": {"a_A": 3.503, "c_A": 4.296, "c_over_a": 1.226, "mean_u": 0.5, "least_and_most_buckling_of_a_column_A": [0.0, 0.0], "volume_per_cation_site_A3": 22.83, "by_element": {"Al": {"coordination": 4.4, "bond_A": 1.981, "bader_charge_e": 2.5}, "Sc": {"coordination": 4.7, "bond_A": 2.117, "bader_charge_e": 1.88}, "Si": {"coordination": 4.0, "bond_A": 1.823, "bader_charge_e": 3.08}, "Ca": {"coordination": 4.9, "bond_A": 2.28, "bader_charge_e": 1.41}, "N": {"coordination": 4.2, "bond_A": 2.007, "bader_charge_e": -2.25}}}, "r²SCAN": {"a_A": 3.51, "c_A": 4.301}, "PBEsol": {"a_A": 3.505, "c_A": 4.284}, "LDA": {"a_A": 3.476, "c_A": 4.245}, "gap_eV": {"r²SCAN+rVV10": 1.76, "r²SCAN": 1.78, "PBEsol": 1.36, "LDA": 1.28, "HSE06": 2.62}, "last_filled_and_first_empty_levels'_shifts_from_the_wurtzite_phase_eV": {"HSE06": [0.48, -0.35]}}, "rock salt": {"search": "PET-MAD relaxed 51 starts, of which 51 kept this phase, and r²SCAN+rVV10 refined 2.", "r²SCAN+rVV10": {"a_A": 4.283, "volume_per_cation_site_A3": 19.65, "by_element": {"Al": {"coordination": 5.5, "bond_A": 2.058, "bader_charge_e": 2.51}, "Sc": {"coordination": 5.7, "bond_A": 2.183, "bader_charge_e": 1.89}, "Ca": {"coordination": 5.7, "bond_A": 2.289, "bader_charge_e": 1.38}, "Si": {"coordination": 5.1, "bond_A": 1.942, "bader_charge_e": 3.03}, "N": {"coordination": 5.2, "bond_A": 2.088, "bader_charge_e": -2.25}}}, "r²SCAN": {"a_A": 4.294}, "PBEsol": {"a_A": 4.274}, "LDA": {"a_A": 4.237}, "gap_eV": {"r²SCAN+rVV10": 1.02, "r²SCAN": 1.08, "PBEsol": 0.59, "LDA": 0.49, "HSE06": 1.83}, "last_filled_and_first_empty_levels'_shifts_from_the_wurtzite_phase_eV": {"HSE06": [0.96, -0.65]}}, "zinc blende": {"search": "PET-MAD relaxed 51 starts, of which 51 kept this phase, and r²SCAN+rVV10 refined 2.", "r²SCAN+rVV10": {"a_A": 4.58, "volume_per_cation_site_A3": 24.02, "by_element": {"Al": {"coordination": 3.9, "bond_A": 1.914, "bader_charge_e": 2.48}, "Sc": {"coordination": 3.9, "bond_A": 2.073, "bader_charge_e": 1.85}, "Ca": {"coordination": 4.0, "bond_A": 2.274, "bader_charge_e": 1.42}, "Si": {"coordination": 3.9, "bond_A": 1.782, "bader_charge_e": 3.11}, "N": {"coordination": 3.5, "bond_A": 1.94, "bader_charge_e": -2.23}}}, "r²SCAN": {"a_A": 4.587}, "PBEsol": {"a_A": 4.58}, "LDA": {"a_A": 4.541}, "gap_eV": {"r²SCAN+rVV10": 2.52, "r²SCAN": 2.55, "PBEsol": 2.11, "LDA": 2.11, "HSE06": 3.26}, "last_filled_and_first_empty_levels'_shifts_from_the_wurtzite_phase_eV": {"HSE06": [-0.13, -0.33]}}}, "r²SCAN+rVV10_structure_of_the_wurtzite_phase": {"cell_A": [[9.916, 0.0, 0.0], [0.0, 11.45, 0.0], [0.0, 0.0, 10.079]], "fractional_positions": {"Al": "0.0037 0.0102 0.0026; 0.1657 0.2389 0.9973; 0.0000 0.1604 0.2495; 0.0012 0.0111 0.5009; 0.9934 0.1686 0.7527; 0.1606 0.9265 0.2552; 0.9970 0.4881 0.5167; 0.9975 0.6682 0.7521; 0.1623 0.9242 0.7531; 0.3299 0.1707 0.2607; 0.5017 0.4118 0.2653; 0.5083 0.2564 0.4981; 0.3354 0.4927 0.0027; 0.4969 0.7515 0.9966; 0.5039 0.9171 0.2547; 0.5079 0.7421 0.5043; 0.5050 0.9119 0.7527; 0.8392 0.2403 0.0001; 0.6663 0.1678 0.2529; 0.8324 0.2564 0.5041; 0.6714 0.1662 0.7574; 0.8359 0.9304 0.2508; 0.6741 0.5017 0.5037; 0.8391 0.9259 0.7590", "Sc": "0.1606 0.4012 0.2428; 0.0016 0.4883 0.9820; 0.1688 0.7565 0.9868; 0.1662 0.7559 0.5096; 0.3280 0.9988 0.0109; 0.4943 0.2514 0.0028; 0.3338 0.9964 0.4797; 0.3330 0.1597 0.7338; 0.4997 0.4134 0.7311; 0.3397 0.6752 0.2458; 0.3187 0.4945 0.4893; 0.3365 0.6631 0.7458; 0.6654 0.0005 0.9896; 0.8271 0.4026 0.2570; 0.8356 0.7623 0.9927; 0.6617 0.6675 0.2470", "Si": "0.1548 0.2538 0.5050; 0.1616 0.4062 0.7570; 0.8388 0.4082 0.7551; 0.6787 0.6778 0.7613", "Ca": "0.0020 0.6647 0.2505; 0.6655 0.0084 0.4980; 0.6646 0.4974 0.9874; 0.8344 0.7572 0.4956", "N": "0.0038 0.0056 0.1899; 0.1661 0.2287 0.1860; 0.0086 0.1774 0.4483; 0.1420 0.3959 0.4513; 0.0002 0.0095 0.6921; 0.1463 0.2611 0.6856; 0.0026 0.1687 0.9391; 0.1798 0.3986 0.9318; 0.9936 0.4783 0.1801; 0.1815 0.7750 0.1925; 0.0199 0.6410 0.4820; 0.1513 0.9282 0.4417; 0.0008 0.4804 0.7157; 0.1578 0.7582 0.7223; 0.0001 0.6612 0.9407; 0.1543 0.9323 0.9373; 0.3361 0.0083 0.2276; 0.4935 0.2495 0.2156; 0.3162 0.1922 0.4597; 0.5083 0.4176 0.4678; 0.3359 0.9813 0.6930; 0.5158 0.2375 0.6865; 0.3231 0.1657 0.9375; 0.4747 0.4118 0.9270; 0.3407 0.4889 0.2009; 0.5008 0.7663 0.1801; 0.3425 0.6685 0.4674; 0.4933 0.8916 0.4372; 0.2981 0.4839 0.6955; 0.5306 0.7450 0.6948; 0.3443 0.6531 0.9537; 0.4878 0.9053 0.9369; 0.6602 0.0073 0.2060; 0.8359 0.2294 0.1878; 0.6718 0.1983 0.4353; 0.8354 0.4175 0.4670; 0.6696 0.0007 0.7300; 0.8327 0.2571 0.6944; 0.6750 0.1770 0.9422; 0.8415 0.3894 0.9225; 0.6551 0.4871 0.2110; 0.8210 0.7732 0.1976; 0.6496 0.6517 0.4478; 0.8569 0.9415 0.4310; 0.6993 0.5121 0.7083; 0.8308 0.7531 0.7286; 0.6556 0.6860 0.9304; 0.8512 0.9352 0.9429"}}, "run_times": ["one phase's search with PET-MAD, and its r²SCAN+rVV10 relaxations in our DFT code, 6 runs (96 atoms): 133 to 284 s each on 8 vCPUs (AMD EPYC 9755, Intel Xeon).", "one route's r²SCAN+rVV10 relaxations and elastic bands in our DFT code, with starts and steps from PET-MAD (96 atoms): 788 s on 8 vCPUs (AMD EPYC 9755).", "r²SCAN+rVV10 single points in our DFT code, with a search for lower electronic states and Bader charges (96 atoms): 989 s on 8 vCPUs (AMD EPYC 9755).", "the phases, bands and saddle relaxed again in r²SCAN, in our DFT code, with steps from PET-MAD (96 atoms): 1,242 s on 8 vCPUs (AMD EPYC 9755).", "r²SCAN single points in our DFT code, with a search for lower electronic states (96 atoms): 479 s on 8 vCPUs (AMD EPYC 9755).", "the phases, bands and saddle relaxed again in PBEsol, in our DFT code, with steps from PET-MAD (96 atoms): 499 s on 8 vCPUs (AMD EPYC 9755).", "PBEsol single points in our DFT code, with a search for lower electronic states (96 atoms): 150 s on 8 vCPUs (AMD EPYC 9755).", "the phases, bands and saddle relaxed again in LDA, in our DFT code, with steps from PET-MAD (96 atoms): 726 s on 8 vCPUs (AMD EPYC 9755).", "LDA single points in our DFT code, with a search for lower electronic states (96 atoms): 200 s on 8 vCPUs (AMD EPYC 9755).", "HSE06 single points in our DFT code, with a search for lower electronic states (96 atoms): 54 s on one H100."]}